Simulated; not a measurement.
{"formula": "LiLaOS", "space_group": "P4/nmm", "property": "refractive index and optical absorption", "method": {"name": "r²SCAN by independent particles, moved to HSE06's gap, without excitons, local fields, phonons or spin–orbit coupling", "program": "dft", "known_error": "In our tests on 54 crystals with direct gaps over 1.2 eV, it missed the refractive index measured below the gap by 3% on average, while Abbe numbers were about a quarter too high, and absorption near the edge was often only half the measured."}, "notes": ["r²SCAN misplaces the f levels of La, so the transitions from or to them are unreliable.", "The remaining notes are on the crystal's structure and ground state.", "The gap in r²SCAN is typically 20 to 30% too narrow, by our tests."], "values": {"refractive_index_at_long_wavelengths": 2.16, "electronic_permittivity": 4.67, "refractive_index_at_589_nm": 2.23, "refractive_index_at_589_nm_by_polarisation": {"across c": 2.25, "along c": 2.2}, "birefringence_at_long_wavelengths": 0.048, "birefringence_at_589_nm": 0.052, "abbe_number": 23, "onset_of_direct_absorption_at_1_per_μm_eV": 4.46, "onset_above_band_gap_eV": 0.29, "onset_of_direct_absorption_at_10_per_μm_eV": 5.01, "direct_absorption_at_589_nm_per_μm": 0, "efficiency_of_an_ideal_solar_cell_0.5_μm_thick_by_direct_absorption_percent": 0.0}, "structure": {"origin_choice": 2, "cell": {"a": 4.015, "c": 8.755}, "sites": [["Li", "2a", 0.75, 0.25, 0], ["La", "2c", 0.25, 0.25, 0.3573], ["O", "2b", 0.75, 0.25, 0.5], ["S", "2c", 0.25, 0.25, 0.8392]], "relaxed_in": "r²SCAN", "starting_structure": "a calculated one from the Materials Project"}, "ground_state": {"method": "r²SCAN", "program": "dft", "energy_above_hull_meV_per_atom": 0, "magnetic_order": "none"}, "notes_on_the_results": {"notes": ["Every transition is moved up by 0.50 eV, which makes the least direct gap 4.17 eV, as in HSE06. That is also its band gap.", "The transition across r²SCAN's least direct gap, at Γ, is forbidden or nearly so: its Kane energy 2|p|²/m is under 0.01 eV. The first transition at that point whose mean Kane energy is 1 eV or more lies 0.65 eV higher.", "The polarisations' onsets lie close together: their spread, from where one reaches 1 per μm to where all do, is 0.08 eV.", "Up to 11 eV, the mean ε₂, smoothed by 0.1 eV, has peaks of 9.4 at 5.6 eV and 6.5 at 7.7 eV.", "The onsets share the error of HSE06's gap. In our tests on crystals other than halides to which it gave 4 to 6 eV, HSE06 missed 14 measured band gaps by 0.4 eV on average, nearly always too narrow, and 28 edges of absorption by as much, either way."]}, "run_times": {"this_property": ["HSE06 single point with band energies (8 atoms, 75 k-points, bands at 2 k-points): 9 s on 16 vCPUs (Intel Xeon).", "r²SCAN single point with independent-particle optics (8 atoms, 128 k-points, 79 bands, k·p interpolation between the k-points): 29 s on 4 vCPUs (Intel Xeon).", "r²SCAN single point with independent-particle optics (8 atoms, 128 k-points, 1 k-point for the optics, 40 empty bands): 10 s on 4 vCPUs (Intel Xeon).", "Together these used 5.0 vCPU-minutes."]}}